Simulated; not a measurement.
{"formula": "SrTe2F10", "space_group": "C2/c", "property": "point defect", "of": {"defect": "Nb on Te's site"}, "method": {"name": "r²SCAN+rVV10 supercell at one k-point, searched from several starting structures in PBEsol, corrected for its size, and set against HSE06's band edges", "program": "VASP 6.6.1, with our DFT code for the band edges and the permittivity, and pydefect 0.10.1 for the correction"}, "notes": ["Charges from +1 to −3 were calculated, in a supercell of 78 atoms whose images lie 9.8 Å apart. There, at one mean-value k-point, away from Γ, VASP relaxed 17 defect structures with PBEsol, and then, with r²SCAN+rVV10, the best at each charge that the defect held. A relaxation stops, often at its first step in the second functional, once it is predicted to gain under 4 meV more in the first or 8 meV in the second, and that gain is counted. One that runs out of steps may have up to 50 meV left. The size correction (after Kumagai and Oba) uses a static permittivity of 7.6 to 13.2 by axis.", "Only the nearest neighbours are listed, so longer bonds may be left out.", "The remaining notes are on the crystal's structure and ground state.", "The gap of a halide in r²SCAN+rVV10 is typically 25 to 35% too narrow, by our tests."], "caution": "Some of these results are doubtful; see the notes after them.", "structure": {"cell": {"a": 16.938, "b": 4.642, "c": 9.758, "beta": 110.91}, "sites": [["Sr", "4e", 0, 0.0509, 0.25], ["Te", "8f", 0.1578, 0.4648, 0.5598], ["F", "8f", 0.0587, 0.251, 0.5502], ["F", "8f", 0.0692, 0.4181, 0.8636], ["F", "8f", 0.1055, 0.2657, 0.1567], ["F", "8f", 0.1653, 0.1006, 0.4532], ["F", "8f", 0.2019, 0.2629, 0.7459]], "relaxed_in": "r²SCAN+rVV10", "starting_structure": "a calculated one from the Open Quantum Materials Database"}, "values": {"stable_charges": null, "transition_levels": null}, "ground_state": {"method": "r²SCAN+rVV10", "program": "our DFT code", "energy_above_hull_meV_per_atom": 0, "magnetic_order": "none"}, "notes_on_the_results": {"notes": ["The band edges are HSE06's, by our DFT code, 6.6 eV apart. Aligned by the mean electrostatic potential, HSE06's valence-band top lies 0.64 eV below r²SCAN+rVV10's, and its conduction-band bottom 0.41 eV above r²SCAN+rVV10's, whose gap is 5.51 eV with the supercell's settings. These values leave out spin–orbit coupling, which narrows the ground state's gap by 0.10 eV. Unless it is said below, a deep level stays put while those edges move, so its depth changes by that edge's shift.", "The defect's levels aren't settled, since at a charge of −3 the whole cell rearranged. Started from the same rearrangement, the perfect supercell gains nothing that matters in PBEsol, so the rearrangement is the defect's own, and reaches too far for this cell.", "The study goes on without counting those runs of the defect, so none of the numbers below is settled. That leaves no calculated state at a charge of −3, though one there may be stable. It may lie far lower, so any formation energy below may be far too high, and any charge beyond those that were calculated is a guess. As the Fermi level rises through the gap, the defect's charge goes from +1 to 0, then −1, then −2. (+1/0) lies 3.87 eV above the valence-band top and 2.69 eV below the conduction-band bottom. (0/−1) lies 4.32 eV above the valence-band top and 2.23 eV below the conduction-band bottom. (−1/−2) lies 4.86 eV above the valence-band top and 1.70 eV below the conduction-band bottom. A missing state could only deepen the donor level.", "At a charge of +1, it has 6 F at 1.91 to 2.00 Å, where Te had 5 F at 1.92 to 2.04 Å, and 2 F atoms have moved 0.9 to 1.2 Å towards the defect's site. At a charge of 0, with one unpaired electron and 68% of the atoms' spin on one Te, it has 6 F at 1.90 to 1.96 Å, where Te had 5 F at 1.92 to 2.04 Å, and one F atom has moved 1.5 Å towards the defect's site. At a charge of −1, it has 6 F at 1.89 to 1.97 Å, where Te had 5 F at 1.92 to 2.04 Å, and one F atom has moved 1.7 Å towards the defect's site. At a charge of −2, with one unpaired electron and 90% of the atoms' spin on one Nb, it has 6 F at 1.90 to 2.06 Å, where Te had 5 F at 1.92 to 2.04 Å, and one F atom has moved 1.9 Å off its site.", "Formation energy, not settled: 2.10 eV with the Fermi level in mid-gap (−1.18 eV at the valence-band top and −1.25 eV at the conduction-band bottom), under the conditions of growth that favour the defect most, with chemical potentials, counted from the elements at 0 K, of −6.40 eV for Nb and 0.00 eV for Te, in equilibrium with elemental Te, solid TeF₄ from the Materials Project and solid SrNbF₇ (structure by analogy). Where the energy is below zero, the defect would form until it had moved the Fermi level.", "At a charge of 0 the defect can capture a hole from the valence-band top, which frees 3.87 eV. Its luminescence isn't settled, since its levels aren't, so these numbers are only for information. The atoms then rearrange, by 15.0 amu^½ Å in mass-weighted distance, and give 1.98 eV to phonons, so the emission peaks at 1.88 eV. Of that relaxation, 0.40 eV is the correction for the cell's size, mostly for the ions' polarisation beyond it. The motion and its forces are only those within the cell. An atom moves by 1.5 Å or more, so that distance is too long if a like site lies nearer. By the forces that set off that motion, the phonons' mean energy is 39 meV, and so the Huang–Rhys factor is 51. That makes the band 0.66 eV wide at half its height in the cold, and 0.82 eV at 300 K. The two states' parabolas cross 0.45 eV up, which is the classical barrier to capture without light. Any error in HSE06's gap passes into these energies.", "At a charge of −3 at least one starting structure didn't settle, or rearranged the whole cell, and is left out. Where Nb has a partly filled d or f shell, its levels are less sure, since r²SCAN misplaces such a shell.", "These further numbers aren't settled. A state at a charge of −3 isn't counted, since the whole cell rearranged. If it is counted, then by r²SCAN+rVV10's own states, at +1, 0, −1, −2 and −3, (−2/−3) lies 1.65 eV below the conduction-band bottom."], "on_the_method": {"known_error": "Twenty donors' levels were 0.15 eV from measured ones on average, but the seven deeper than 0.1 eV were 0.4 off and the worst 1.4; formation energies were 0.5 eV off for Schottky and Frenkel pairs, nearly all in halides, and a like calculation of neutral oxygen vacancies was 0.8 eV off."}}, "run_times": {"this_property": ["Our DFT code, r²SCAN single point (26 atoms, 36 k-points): 19 s on 4 vCPUs (AMD EPYC).", "Our DFT code, r²SCAN single point (26 atoms, 108 k-points): 11 s on 16 vCPUs (AMD EPYC).", "Our DFT code, r²SCAN single point with band energies, 3 runs (26 atoms, 36 k-points): from 8 s (bands at 15 k-points) to 17 s (bands at 33 k-points) on 16 vCPUs (AMD EPYC), summing to 38 s.", "Our DFT code, HSE06 single point with band energies (26 atoms, 16 k-points, bands at 4 k-points): 89 s on 16 vCPUs (AMD EPYC).", "Our DFT code, r²SCAN single point with band energies (26 atoms, 60 k-points, bands at 4 k-points): 8 s on 16 vCPUs (AMD EPYC).", "Our DFT code, r²SCAN DFPT Γ-point phonons, permittivity and Born charges with their ground state (26 atoms, 36 k-points, further k-points of its own for the field's response): 61 s on 16 vCPUs (AMD EPYC).", "pydefect, finite-size charge corrections, 20 runs: 2 to 4 s each on 4 vCPUs, summing to 52 s.", "Its runs, timed or not, include those on the perfect crystal, and any on an element, but not those behind its hull of competing phases."]}}